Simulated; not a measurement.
{"material": "Al₀.₃₁₂₅Ga₀.₆₈₇₅As/Ge on GaAs(110)", "family": "junctions between semiconductors of different families", "design": {"substrate": "GaAs", "face": "110", "first": "Al0.3125Ga0.6875As", "second": "Ge"}, "junction": "Al₀.₃₁₂₅Ga₀.₆₈₇₅As/Ge on GaAs(110)", "substrate": "GaAs", "face": "110", "method": "VASP. Each layer is strained to the substrate's lattice and relaxed in r²SCAN+rVV10. Its band edges are HSE06's, plus the shift that spin–orbit coupling gives the valence edge in r²SCAN. A superlattice of the two, relaxed in r²SCAN, lines them up. An alloy's conduction edge is the centre of its lowest unfolded valley. Its valence edge comes from the centre of its cell's three top levels, split again by the standard three-band formula, with its parents' calculated splitting under this strain and the cell's own strength of spin–orbit coupling.", "check_against_measurements": {"summary": "Against 14 measured junctions between families, the barrier for holes missed by 0.38 eV on average and by up to 0.75. Ten have germanium or its tin alloy as one side, six of them from one laboratory, and all ten steps came out too large in size. Only two join a III–V to a II–VI, and both came out about 0.2 eV too small. The other two, with silicon and copper chloride, came out 0.6 eV too small, and silicon-rich layers were left out of these rules after that was seen. Ten were measured on (001), where the offset depends on the interface's make-up, and all were calculated on (110). Barriers for electrons missed by 0.34 on average, their changes were no better than predicting none, and the gaps weren't scored.", "properties": {"barrier for holes": {"bar": "missed, with values 0.38 eV off on average against a bar of 0.34, though its error in a change is 0.17 where predicting no change has 0.49", "least_change_taken_as_resolved": "0.65 eV"}}, "failed": {"barrier for electrons": "an error in a change of 0.34 eV, against a bar of 0.17 and 0.33 for predicting no change"}}, "limits": "The atoms are at rest and the interfaces abrupt. Each layer is taken as coherent and uniform, whether or not it could be grown so. This method's gaps are mostly too small, by up to about 0.3 eV in cubic III–V compounds, 0.5 in cubic II–VI ones and 0.9 in ZnO, so it can close a narrow gap that is really open. Real interfaces between families mix and dope each other, which is left out. Against the centre of the top levels in cells of 256 atoms, in r²SCAN without spin–orbit coupling, an alloy's valence edge was mostly within 0.04 eV, but up to 0.12 too low in alloys of very unlike anions, whose highest, partly localised level lay up to 0.18 above it. The small cell also mixes the valleys, so the conduction edge can lie 0.3 eV above the cell's lowest level, and is then uncertain by about 0.1.", "definition": "A barrier is the step in energy that a carrier meets in passing from the first layer into the second, as the mean of the superlattice's two interfaces. For electrons it is the second layer's conduction edge less the first's, and for holes the first layer's valence edge less the second's.", "barriers_eV": {"HSE06": {"electrons": -0.217, "holes": -0.799}, "HSE06 with spin–orbit coupling": {"electrons": -0.217, "holes": -0.791}}, "alignment_as_calculated": "of type I, with both carriers in the second layer, though its smaller barrier is near enough to zero for the method's error to change the type", "first_layer": {"material": "Al0.3125Ga0.6875As", "cell": "one special quasirandom structure of 32 atoms", "unstrained_a_by_Vegards_law_A": 5.656, "mean_strain_in_plane_percent": -0.09, "strain_along_growth_axis_percent": 0.02, "mean_tensile_stress_in_plane_GPa": -0.2, "mean_bond_lengths_A": {"Al–As": 2.447, "Ga–As": 2.448}, "band_gap_eV": {"HSE06": 1.822, "HSE06 with spin–orbit coupling": 1.719}, "HSE06_valleys_above_conduction_edge_eV": {"Γ": [0.0], "X": [0.22, 0.22, 0.21], "L": [0.25, 0.23, 0.22, 0.22], "Δ": [0.25, 0.25, 0.24]}, "splitting_of_top_two_valence_bands_from_its_parents_under_this_strain_eV": 0.007, "small_cells_own_highest_level_above_the_valence_edge_eV": -0.002, "structure_before_relaxing": {"cell_A": [[7.992, 0.0, 0.0], [0.0, 11.302, 0.0], [0.0, 0.0, 8.003]], "symbols": ["Al", "As", "Ga", "As", "Al", "As", "Al", "As", "Ga", "As", "Al", "As", "Ga", "As", "Ga", "As", "Al", "As", "Ga", "As", "Ga", "As", "Ga", "As", "Ga", "As", "Ga", "As", "Ga", "As", "Ga", "As"], "positions_A": [[0.0, 0.0, 1.0], [0.0, 1.413, 3.001], [1.998, 2.826, 3.001], [1.998, 4.238, 1.0], [0.0, 0.0, 5.002], [0.0, 1.413, 7.003], [1.998, 2.826, 7.003], [1.998, 4.238, 5.002], [0.0, 5.651, 1.0], [0.0, 7.064, 3.001], [1.998, 8.476, 3.001], [1.998, 9.889, 1.0], [0.0, 5.651, 5.002], [0.0, 7.064, 7.003], [1.998, 8.476, 7.003], [1.998, 9.889, 5.002], [3.996, 0.0, 1.0], [3.996, 1.413, 3.001], [5.994, 2.826, 3.001], [5.994, 4.238, 1.0], [3.996, 0.0, 5.002], [3.996, 1.413, 7.003], [5.994, 2.826, 7.003], [5.994, 4.238, 5.002], [3.996, 5.651, 1.0], [3.996, 7.064, 3.001], [5.994, 8.476, 3.001], [5.994, 9.889, 1.0], [3.996, 5.651, 5.002], [3.996, 7.064, 7.003], [5.994, 8.476, 7.003], [5.994, 9.889, 5.002]]}, "structure_after_relaxing": {"cell_A": [[7.992, 0.0, 0.0], [0.0, 11.302, 0.0], [0.0, 0.0, 8.001]], "symbols": ["Al", "As", "Ga", "As", "Al", "As", "Al", "As", "Ga", "As", "Al", "As", "Ga", "As", "Ga", "As", "Al", "As", "Ga", "As", "Ga", "As", "Ga", "As", "Ga", "As", "Ga", "As", "Ga", "As", "Ga", "As"], "positions_A": [[-0.001, 0.0, 0.998], [0.0, 1.411, 3.0], [1.998, 2.831, 3.002], [1.999, 4.239, 0.999], [-0.0, 0.004, 5.003], [0.0, 1.414, 7.001], [1.997, 2.828, 6.999], [1.998, 4.241, 5.002], [-0.001, 5.651, 1.002], [0.001, 7.064, 3.002], [2.0, 8.475, 2.999], [1.998, 9.89, 1.001], [-0.001, 5.651, 4.998], [-0.001, 7.061, 7.0], [1.999, 8.474, 7.0], [1.996, 9.889, 4.999], [3.997, -0.004, 0.997], [3.996, 1.412, 2.998], [5.994, 2.829, 3.002], [5.993, 4.238, 1.0], [3.998, -0.0, 5.001], [3.995, 1.414, 7.002], [5.993, 2.828, 6.999], [5.994, 4.24, 5.002], [3.997, 5.651, 1.002], [3.995, 7.063, 3.0], [5.992, 8.471, 3.0], [5.995, 9.888, 1.002], [3.997, 5.651, 4.998], [3.996, 7.06, 7.0], [5.992, 8.474, 7.001], [5.996, 9.888, 4.999]]}}, "second_layer": {"material": "Ge", "cell": "four atoms", "unstrained_a_by_Vegards_law_A": 5.65, "mean_strain_in_plane_percent": 0.02, "strain_along_growth_axis_percent": 0.04, "mean_tensile_stress_in_plane_GPa": -0.0, "mean_bond_lengths_A": {"Ge–Ge": 2.447}, "band_gap_eV": {"HSE06": 0.806, "HSE06 with spin–orbit coupling": 0.711}, "HSE06_valleys_above_conduction_edge_eV": {"L": [0.0, 0.0, -0.0, -0.0], "Γ": [0.08], "Δ": [0.24, 0.24, 0.24], "X": [0.44, 0.44, 0.44]}, "r2SCAN_splitting_of_top_two_valence_bands_eV": 0.002, "structure_before_relaxing": {"cell_A": [[3.996, 0.0, 0.0], [0.0, 5.651, 0.0], [0.0, 0.0, 3.995]], "symbols": ["Ge", "Ge", "Ge", "Ge"], "positions_A": [[0.0, 0.0, 0.999], [0.0, 1.413, 2.996], [1.998, 2.826, 2.996], [1.998, 4.238, 0.999]]}, "structure_after_relaxing": {"cell_A": [[3.996, 0.0, 0.0], [0.0, 5.651, 0.0], [0.0, 0.0, 3.997]], "symbols": ["Ge", "Ge", "Ge", "Ge"], "positions_A": [[0.0, 0.0, 0.999], [-0.0, 1.413, 2.998], [1.998, 2.826, 2.998], [1.998, 4.238, 0.999]]}}, "superlattice_before_relaxing": {"cell_A": [[7.992, 0.0, 0.0], [0.0, 11.302, 0.0], [0.0, 0.0, 31.988]], "symbols": ["Al", "As", "Ga", "As", "Al", "As", "Al", "As", "Ga", "As", "Al", "As", "Ga", "As", "Ga", "As", "Al", "As", "Ga", "As", "Ga", "As", "Ga", "As", "Ga", "As", "Ga", "As", "Ga", "As", "Ga", "As", "Al", "As", "Ga", "As", "Al", "As", "Al", "As", "Ga", "As", "Al", "As", "Ga", "As", "Ga", "As", "Al", "As", "Ga", "As", "Ga", "As", "Ga", "As", "Ga", "As", "Ga", "As", "Ga", "As", "Ga", "As", "Ge", "Ge", "Ge", "Ge", "Ge", "Ge", "Ge", "Ge", "Ge", "Ge", "Ge", "Ge", "Ge", "Ge", "Ge", "Ge", "Ge", "Ge", "Ge", "Ge", "Ge", "Ge", "Ge", "Ge", "Ge", "Ge", "Ge", "Ge", "Ge", "Ge", "Ge", "Ge", "Ge", "Ge", "Ge", "Ge", "Ge", "Ge", "Ge", "Ge", "Ge", "Ge", "Ge", "Ge", "Ge", "Ge", "Ge", "Ge", "Ge", "Ge", "Ge", "Ge", "Ge", "Ge", "Ge", "Ge", "Ge", "Ge", "Ge", "Ge", "Ge", "Ge", "Ge", "Ge"], "positions_A": [[7.991, 0.0, 0.998], [0.0, 1.411, 3.0], [1.998, 2.831, 3.002], [1.999, 4.239, 0.999], [7.991, 0.004, 5.003], [0.0, 1.414, 7.001], [1.997, 2.828, 6.999], [1.998, 4.241, 5.002], [7.99, 5.651, 1.002], [0.001, 7.064, 3.002], [2.0, 8.475, 2.999], [1.998, 9.89, 1.001], [7.99, 5.651, 4.998], [7.991, 7.061, 7.0], [1.999, 8.474, 7.0], [1.996, 9.889, 4.999], [3.997, 11.298, 0.997], [3.996, 1.412, 2.998], [5.994, 2.829, 3.002], [5.993, 4.238, 1.0], [3.998, 11.302, 5.001], [3.995, 1.414, 7.002], [5.993, 2.828, 6.999], [5.994, 4.24, 5.002], [3.997, 5.651, 1.002], [3.995, 7.063, 3.0], [5.992, 8.471, 3.0], [5.995, 9.888, 1.002], [3.997, 5.651, 4.998], [3.996, 7.06, 7.0], [5.992, 8.474, 7.001], [5.996, 9.888, 4.999], [7.991, 0.0, 8.999], [0.0, 1.411, 11.001], [1.998, 2.831, 11.002], [1.999, 4.239, 8.999], [7.991, 0.004, 13.004], [0.0, 1.414, 15.002], [1.997, 2.828, 14.999], [1.998, 4.241, 13.002], [7.99, 5.651, 9.003], [0.001, 7.064, 11.002], [2.0, 8.475, 11.0], [1.998, 9.89, 9.002], [7.99, 5.651, 12.999], [7.991, 7.061, 15.0], [1.999, 8.474, 15.0], [1.996, 9.889, 12.999], [3.997, 11.298, 8.998], [3.996, 1.412, 10.999], [5.994, 2.829, 11.003], [5.993, 4.238, 9.0], [3.998, 11.302, 13.002], [3.995, 1.414, 15.003], [5.993, 2.828, 15.0], [5.994, 4.24, 13.002], [3.997, 5.651, 9.003], [3.995, 7.063, 11.001], [5.992, 8.471, 11.001], [5.995, 9.888, 9.002], [3.997, 5.651, 12.999], [3.996, 7.06, 15.001], [5.992, 8.474, 15.001], [5.996, 9.888, 13.0], [0.0, 0.0, 17.0], [0.0, 1.413, 18.999], [1.998, 2.826, 18.999], [1.998, 4.238, 17.0], [0.0, 0.0, 20.997], [0.0, 1.413, 22.996], [1.998, 2.826, 22.996], [1.998, 4.238, 20.997], [0.0, 0.0, 24.994], [0.0, 1.413, 26.992], [1.998, 2.826, 26.992], [1.998, 4.238, 24.994], [0.0, 0.0, 28.991], [0.0, 1.413, 30.989], [1.998, 2.826, 30.989], [1.998, 4.238, 28.991], [0.0, 5.651, 17.0], [0.0, 7.064, 18.999], [1.998, 8.477, 18.999], [1.998, 9.889, 17.0], [0.0, 5.651, 20.997], [0.0, 7.064, 22.996], [1.998, 8.477, 22.996], [1.998, 9.889, 20.997], [0.0, 5.651, 24.994], [0.0, 7.064, 26.992], [1.998, 8.477, 26.992], [1.998, 9.889, 24.994], [0.0, 5.651, 28.991], [0.0, 7.064, 30.989], [1.998, 8.477, 30.989], [1.998, 9.889, 28.991], [3.996, 0.0, 17.0], [3.996, 1.413, 18.999], [5.994, 2.826, 18.999], [5.994, 4.238, 17.0], [3.996, 0.0, 20.997], [3.996, 1.413, 22.996], [5.994, 2.826, 22.996], [5.994, 4.238, 20.997], [3.996, 0.0, 24.994], [3.996, 1.413, 26.992], [5.994, 2.826, 26.992], [5.994, 4.238, 24.994], [3.996, 0.0, 28.991], [3.996, 1.413, 30.989], [5.994, 2.826, 30.989], [5.994, 4.238, 28.991], [3.996, 5.651, 17.0], [3.996, 7.064, 18.999], [5.994, 8.477, 18.999], [5.994, 9.889, 17.0], [3.996, 5.651, 20.997], [3.996, 7.064, 22.996], [5.994, 8.477, 22.996], [5.994, 9.889, 20.997], [3.996, 5.651, 24.994], [3.996, 7.064, 26.992], [5.994, 8.477, 26.992], [5.994, 9.889, 24.994], [3.996, 5.651, 28.991], [3.996, 7.064, 30.989], [5.994, 8.477, 30.989], [5.994, 9.889, 28.991]]}, "superlattice_after_relaxing": {"cell_A": [[7.992, 0.0, 0.0], [0.0, 11.302, 0.0], [0.0, 0.0, 31.988]], "symbols": ["Al", "As", "Ga", "As", "Al", "As", "Al", "As", "Ga", "As", "Al", "As", "Ga", "As", "Ga", "As", "Al", "As", "Ga", "As", "Ga", "As", "Ga", "As", "Ga", "As", "Ga", "As", "Ga", "As", "Ga", "As", "Al", "As", "Ga", "As", "Al", "As", "Al", "As", "Ga", "As", "Al", "As", "Ga", "As", "Ga", "As", "Al", "As", "Ga", "As", "Ga", "As", "Ga", "As", "Ga", "As", "Ga", "As", "Ga", "As", "Ga", "As", "Ge", "Ge", "Ge", "Ge", "Ge", "Ge", "Ge", "Ge", "Ge", "Ge", "Ge", "Ge", "Ge", "Ge", "Ge", "Ge", "Ge", "Ge", "Ge", "Ge", "Ge", "Ge", "Ge", "Ge", "Ge", "Ge", "Ge", "Ge", "Ge", "Ge", "Ge", "Ge", "Ge", "Ge", "Ge", "Ge", "Ge", "Ge", "Ge", "Ge", "Ge", "Ge", "Ge", "Ge", "Ge", "Ge", "Ge", "Ge", "Ge", "Ge", "Ge", "Ge", "Ge", "Ge", "Ge", "Ge", "Ge", "Ge", "Ge", "Ge", "Ge", "Ge", "Ge", "Ge"], "positions_A": [[7.992, -0.039, 1.002], [0.0, 1.331, 3.026], [1.999, 2.747, 3.001], [1.999, 4.195, 1.017], [7.991, -0.072, 5.022], [0.0, 1.339, 7.014], [1.997, 2.751, 6.994], [1.998, 4.164, 4.999], [7.99, 5.625, 0.974], [0.003, 6.977, 3.02], [2.0, 8.384, 3.011], [1.997, 9.834, 1.026], [7.991, 5.575, 5.015], [7.991, 6.988, 7.012], [1.999, 8.4, 7.0], [1.995, 9.814, 4.998], [3.995, 11.26, 1.002], [3.996, 1.33, 3.025], [5.993, 2.745, 3.004], [5.993, 4.193, 1.017], [3.998, 11.225, 5.022], [3.994, 1.339, 7.016], [5.992, 2.753, 6.998], [5.994, 4.164, 5.0], [3.998, 5.625, 0.973], [3.994, 6.975, 3.018], [5.992, 8.379, 3.013], [5.994, 9.836, 1.029], [3.997, 5.575, 5.015], [3.996, 6.987, 7.012], [5.992, 8.399, 7.001], [5.996, 9.813, 5.001], [7.991, -0.075, 9.006], [-0.0, 1.336, 11.006], [1.999, 2.754, 10.983], [1.999, 4.165, 8.987], [7.989, -0.086, 12.998], [-0.006, 1.364, 14.978], [1.996, 2.783, 14.997], [1.998, 4.157, 12.978], [7.991, 5.576, 9.01], [0.002, 6.989, 11.007], [1.999, 8.4, 10.99], [1.997, 9.817, 8.998], [7.989, 5.565, 12.998], [7.992, 7.021, 14.978], [1.999, 8.453, 15.026], [1.995, 9.808, 12.982], [3.997, 11.222, 9.005], [3.996, 1.335, 11.003], [5.993, 2.752, 10.989], [5.993, 4.164, 8.993], [3.999, 11.211, 12.999], [4.001, 1.366, 14.977], [5.993, 2.805, 15.028], [5.994, 4.154, 12.984], [3.997, 5.577, 9.01], [3.994, 6.988, 11.006], [5.992, 8.393, 10.989], [5.995, 9.815, 8.997], [3.999, 5.565, 12.998], [3.995, 7.02, 14.979], [5.992, 8.451, 15.025], [5.997, 9.803, 12.982], [-0.001, 0.022, 17.037], [0.002, 1.504, 18.99], [1.998, 2.922, 18.999], [1.999, 4.263, 16.959], [0.001, 0.08, 20.986], [0.0, 1.491, 22.986], [1.998, 2.905, 23.001], [1.998, 4.316, 21.003], [0.0, 0.079, 24.985], [0.0, 1.491, 26.982], [1.998, 2.905, 27.001], [1.998, 4.316, 25.0], [-0.0, 0.097, 28.986], [-0.001, 1.439, 31.026], [1.998, 2.848, 30.949], [1.998, 4.329, 28.997], [0.004, 5.676, 17.033], [-0.001, 7.154, 18.988], [1.998, 8.565, 19.004], [1.998, 9.915, 16.97], [0.0, 5.729, 20.985], [-0.0, 7.141, 22.986], [1.998, 8.554, 23.0], [1.998, 9.968, 21.003], [-0.0, 5.73, 24.986], [0.0, 7.145, 26.982], [1.998, 8.558, 27.0], [1.998, 9.968, 24.998], [0.0, 5.741, 28.98], [-0.001, 7.089, 31.016], [1.998, 8.498, 30.947], [1.998, 9.984, 28.995], [3.997, 0.023, 17.033], [3.994, 1.504, 18.989], [5.994, 2.915, 19.001], [5.993, 4.271, 16.971], [3.995, 0.08, 20.985], [3.996, 1.491, 22.986], [5.994, 2.904, 22.999], [5.994, 4.316, 21.002], [3.996, 0.079, 24.985], [3.996, 1.491, 26.982], [5.994, 2.905, 27.0], [5.994, 4.316, 24.999], [3.996, 0.097, 28.988], [3.997, 1.44, 31.027], [5.994, 2.849, 30.948], [5.994, 4.33, 28.996], [3.992, 5.677, 17.034], [3.997, 7.154, 18.989], [5.994, 8.567, 19.005], [5.994, 9.915, 16.971], [3.996, 5.729, 20.985], [3.996, 7.141, 22.986], [5.994, 8.555, 23.0], [5.994, 9.969, 21.004], [3.996, 5.73, 24.985], [3.996, 7.145, 26.981], [5.994, 8.558, 27.0], [5.994, 9.968, 24.998], [3.996, 5.741, 28.98], [3.997, 7.089, 31.015], [5.994, 8.499, 30.951], [5.994, 9.984, 28.996]]}, "run_times": ["r²SCAN+rVV10 relaxation of a strained layer in VASP, 2 runs (4 to 32 atoms): 121 to 685 s each on 16 vCPUs (AMD EPYC).", "r²SCAN and HSE06 levels of a strained layer in VASP, 2 runs (4 to 32 atoms): 413 to 1,212 s each on 16 vCPUs (AMD EPYC).", "r²SCAN levels of a strained layer, without and with spin–orbit coupling, in VASP, 2 runs (4 to 32 atoms): 45 to 489 s each on 16 vCPUs (AMD EPYC, Intel Xeon).", "r²SCAN relaxation of the superlattice in VASP (128 atoms): 1,650 s on 60 vCPUs (AMD EPYC)."]}